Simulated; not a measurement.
{"formula": "BaClF", "space_group": "P4/nmm", "property": "relaxed structure and formation energy", "method": {"name": "r²SCAN", "program": "dft", "known_error": "On oxides and halides in our tests, it missed measured formation enthalpies by 0.07 eV per atom and volumes by 1% on average. Its competing phases and elements may have used any of our builds. Put on one zero, their energies agreed within 0.13 meV per atom in nine of ten, but about one magnetic run in fifty ended in another state."}, "notes": ["The hull is built from a list of measured and predicted phases of these elements, in the same method. Most of those were relaxed by a learned potential and then loosely by DFT, which in a few left the potential's cell as it was.", "The formation energy is relative to bcc Ba, Cl₂ molecules and F₂ molecules.", "Our list of phases has no other structure of this formula, so none was compared.", "The gap of a halide in r²SCAN is typically 25 to 35% too narrow, by our tests."], "structure": {"origin_choice": 2, "cell": {"a": 4.405, "c": 7.239}, "sites": [["Ba", "2c", 0.25, 0.25, 0.2039], ["Cl", "2c", 0.25, 0.25, 0.6495], ["F", "2a", 0.75, 0.25, 0]], "relaxed_in": "r²SCAN", "before_relaxation": {"source": "a calculated one from the Open Quantum Materials Database", "space_group": "P2_1/m", "cell": {"a": 4.479, "b": 4.462, "c": 6.814, "beta": 91.44}, "sites": [["Ba", "2e", 0.2429, 0.25, 0.2943], ["Cl", "2e", 0.2581, 0.25, 0.8449], ["F", "2e", 0.7493, 0.25, 0.5]]}}, "values": {"formation_energy_eV_per_atom": -3.637, "energy_above_hull_meV_per_atom": 0, "cohesive_energy_eV_per_atom": 5.04, "band_gap_eV": 5.95, "gap_is_direct": true, "least_direct_gap_eV": 5.95, "density_g_per_cm3": 4.53, "volume_Å3_per_atom": 23.41, "magnetic_order": "none", "dimensions_of_bonding": 3, "is_polar": false, "nearest_neighbours_Å": {"Ba–F": 2.65, "Ba–Cl": 3.23}, "neighbours": {"Ba": "4 F at 2.65 Å and 5 Cl (1 at 3.23 and 4 at 3.29 Å) [1 more Cl at 4.01 Å]", "Cl": "5 Ba (1 at 3.23 and 4 at 3.29 Å)", "F": "4 Ba at 2.65 Å"}, "lowest_mixture_of_other_formulas": [{"formula": "Ba12Cl5F19", "space_group": "P-62m", "share_of_atoms": 0.632, "formation_energy_eV_per_atom": -3.951, "structure_is_from": "the Materials Project"}, {"formula": "BaCl2", "space_group": "Fm-3m", "share_of_atoms": 0.368, "formation_energy_eV_per_atom": -2.951, "structure_is_from": "the Materials Project"}], "energy_above_that_mixture_meV_per_atom": -54}, "measured": ["Measured at an unlisted temperature: a = 4.394 Å and c = 7.225 Å (Sauvage, Acta Crystallographica B, 1974; COD 9013891). The relaxed volume is 0.7% larger. In the measured cell, the relaxed fractional coordinates put every atom within 0.02 Å of its measured place.", "The measured bulk modulus is 44 GPa, at room temperature, by ultrasound and Brillouin scattering, on a single crystal (Decremps et al., The European Physical Journal B, 1998).", "The measured refractive index is 1.648, for light polarised along c, on a powder (Swanson et al., NBS Monograph 25, Section 10, 1972).", "The measured refractive index is 1.66, for light polarised in the basal plane, on a powder (Swanson et al., NBS Monograph 25, Section 10, 1972).", "The measured elastic constants are C₁₁ = 71.9 GPa, C₁₂ = 28.2 GPa, C₁₃ = 31.9 GPa, C₃₃ = 65.6 GPa, C₄₄ = 20.4 GPa and C₆₆ = 23.8 GPa (quoted by Yedukondalu et al., Physical Review B, 2011).", "Measured: density 4.51 g/cm³ (tetragonal, 291 K).", "Measured: volume 23.25 Å³/atom (diffraction).", "Measured: volume 23.56 Å³/atom (diffraction)."], "notes_on_the_results": {"notes": ["DFT reaches this structure both by itself and after a learned potential has taken the relaxation's first steps. No distortion of lower symmetry was looked for, except any that an order of spins or orbitals brings, so the crystal may be unstable against one.", "The crystal's relaxation began in space group P2_1/m with 6 atoms in the primitive cell, and ended within 0.03 Å of the higher symmetry of space group P4/nmm.", "Through its 5 Cl and 4 F, Ba shares faces with 4 Ba, edges with 8 Ba, and corners with 4 Ba.", "The BaCl₂ in the mixture lies 4 meV per atom below its usual form, which is in space group Pnma (COD 1528836).", "The relaxed crystal is itself among the listed phases, one from the Materials Project, and the Materials Project or the COD lists a sample in its space group.", "No moments survive from a start with parallel spins.", "The band gap is direct, at Γ."]}, "run_times": {"relaxation_and_ground_state": ["The learned potential PET-MAD, first guess at the structure, which DFT may not use (6 atoms): 21 s on 4 vCPUs (AMD EPYC).", "r²SCAN single point, 3 runs (6 atoms): from 7 s (294 k-points) to 10 s (64 k-points, spin-polarised) on 4 vCPUs (Intel Xeon), summing to 26 s.", "r²SCAN relaxation, 3 runs (6 atoms): from 7 s (48 k-points, 2 steps) to 11 s (64 k-points, 6 steps) on 4 vCPUs (Intel Xeon), summing to 27 s.", "r²SCAN single point with band energies, 2 runs (6 atoms, 64 k-points): 5 s (bands at 3 k-points) and 10 s (bands at 63 k-points) on 4 vCPUs (Intel Xeon).", "Together these used 5.9 vCPU-minutes."]}}